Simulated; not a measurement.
{"formula": "Mg2PdAu5", "space_group": "Pbam", "property": "plasma frequency and Fermi velocity", "method": {"name": "r²SCAN", "program": "The DFT code and BoltzTraP2 26.3.1", "known_error": "In our tests on 28 metals, its plasma frequencies missed the measured ones by 13% in the median and were mostly too high, most of all in the magnets Fe and FeSn, at 1.7 and 2.6 times the measured."}, "notes": ["BoltzTraP2 interpolated the bands from 6335 irreducible k-points. The sums over the Fermi surface are at 300 K, without spin–orbit coupling. The plasma frequency is Drude's, unscreened. All electrons are taken to have one mean free path λ, which isn't calculated. Correlations that make electrons heavier are left out."], "structure": {"cell": {"a": 5.767, "b": 11.459, "c": 4.071}, "sites": [["Mg", "4g", 0.2431, 0.1218, 0], ["Pd", "2b", 0, 0, 0.5], ["Au", "2d", 0, 0.5, 0.5], ["Au", "4g", 0.2473, 0.8764, 0], ["Au", "4h", 0.0013, 0.7506, 0.5]], "relaxed_in": "r²SCAN", "starting_structure": "a calculated one from the Alexandria database"}, "values": {"plasma_frequency_eV": 5.65, "rms_fermi_velocity_1e5_m_per_s": 7.96, "resistivity_times_mean_free_path_1e-16_ohm_m2": 13.1, "lowest_plasma_frequency_eV": 5.27, "highest_plasma_frequency_eV": 6.24, "resistivity_times_mean_free_path_along_best_axis_1e-16_ohm_m2": 11.2, "resistivity_times_mean_free_path_along_worst_axis_1e-16_ohm_m2": 14.5}, "ground_state": {"method": "r²SCAN", "program": "dft", "energy_above_hull_meV_per_atom": 14, "magnetic_order": "none"}, "notes_on_the_results": {"notes": ["The plasma frequency is 6.24 eV along c, 5.39 along a and 5.27 along b, with a root mean square of 5.65. On their own k-mesh, these sums have 0.32 states per eV and atom at the Fermi level.", "The resistivity times λ is 11.2 × 10⁻¹⁶ Ω m² along c, 14.1 along a and 14.5 along b, with a harmonic mean of 13.1."]}, "run_times": {"this_property": ["r²SCAN single point with band energies, 21 runs (16 atoms, 180 k-points): from 10 s (bands at 64 k-points) to 2.2 min (bands at 792 k-points) on 16 vCPUs, summing to 17 min.", "BoltzTraP2, band interpolation and Boltzmann transport, 5 runs (16 atoms): from 8 s (7 bands, 64 irreducible k-points) to 46 s (8 bands, 2,376 irreducible k-points) on 4 vCPUs (AMD EPYC), summing to 87 s.", "BoltzTraP2, band interpolation and Boltzmann transport (16 atoms, 8 bands, 6,335 irreducible k-points): 2.2 min on 32 vCPUs (AMD EPYC).", "Together these used 5.8 vCPU-hours."]}}